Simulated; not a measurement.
{"formula": "Ho3AlC", "space_group": "Pm-3m", "property": "Seebeck coefficient against doping and temperature", "of": {"carriers": "electrons"}, "method": {"name": "Boltzmann equation at a constant relaxation time, on r²SCAN's bands with spin–orbit coupling", "program": "VASP 6.6.1 and BoltzTraP2 26.3.1", "known_error": "In our tests on six undoped semimetals at 300 K, it had the wrong sign in four, and missed the measured coefficients by 9 to 177 μV/K. In later tests with our DFT code on ScAs and WSi₂, whose bands overlap by over 1 eV, it had the right signs, and missed their small coefficients by up to 7 μV/K. Our only test on a doped crystal whose bands overlap by over 0.1 eV in r²SCAN was Cu₃SbSe₄, which is really a semiconductor, and there it missed measured coefficients by up to 340 μV/K."}, "notes": ["The bands are VASP's, with its own PAW files, since our DFT code can't give spin–orbit coupling with the PAW files that we made to hold 4f in the core. So their gap without the coupling can differ from the ground state's.", "BoltzTraP2 interpolated the bands from 130 k-points that symmetry leaves distinct, and misses further points near the edges by about 1 meV.", "Each mass is that of one parabolic band with as many electrons and the same conductivity or Seebeck coefficient. Those are of the electrons alone, and count the undoped crystal's own among them.", "While one sign of carrier conducts, the coefficient depends on how the relaxation time changes with energy, and not on its length. The second set of values has scattering in proportion to the density of states, which in doped crystals missed measurements by more, nearly always falling short, and sometimes had the wrong sign. Among undoped semimetals it had the measured sign in CoSi, NbP, NbAs, TaAs and ScAs, but on r²SCAN's bands not in Fe₂VAl.", "Doping only moves the Fermi level in the static crystal's bands, which is crude at 10²¹ per cm³. Phonon drag and polarons are left out, and whether the crystal can be so doped or so heated isn't calculated.", "The remaining notes are on the crystal's structure and ground state.", "Ho is calculated as trivalent, with its 4f electrons held in the core, so their moment and levels are left out. Its PAW file is pslibrary's, regenerated with an added f projector that was set by agreement with VASP."], "caution": "Some of these results are doubtful; see the notes after them.", "structure": {"cell": {"a": 4.839}, "sites": [["Ho", "3c", 0, 0.5, 0.5], ["Al", "1a", 0, 0, 0], ["C", "1b", 0.5, 0.5, 0.5]], "relaxed_in": "r²SCAN", "starting_structure": "a calculated one from the Materials Project"}, "values": {"net_doping_per_cm3": [1e+18, 1e+19, 1e+20, 1e+21], "seebeck_coefficient_microvolt_per_K": {"300 K": [-32, -34, -49, -36], "600 K": [-27, -29, -46, -66], "900 K": [-24, -26, -38, -82]}, "seebeck_coefficient_with_scattering_by_density_of_states_microvolt_per_K": {"300 K": [-2, -3, -13, -24], "600 K": [-23, -24, -30, -43], "900 K": [-42, -42, -45, -54]}, "conductivity_over_relaxation_time_1e18_per_ohm_m_s": {"300 K": [13, 13, 14, 39], "600 K": [18, 18, 19, 39], "900 K": [24, 25, 25, 41]}, "undoped_seebeck_coefficient_microvolt_per_K": {"300 K": -32, "600 K": -27, "900 K": -24}, "undoped_seebeck_coefficient_with_scattering_by_density_of_states_microvolt_per_K": {"300 K": -2, "600 K": -23, "900 K": -42}, "undoped_conductivity_over_relaxation_time_1e18_per_ohm_m_s": {"300 K": 13, "600 K": 18, "900 K": 24}, "undoped_carriers_of_each_sign_per_cm3": {"300 K": 1e+20, "600 K": 1.9e+20, "900 K": 3.4e+20}, "fermi_level_above_the_conduction_band_bottom_eV": {"300 K": [0.11, 0.11, 0.13, 0.28], "600 K": [0.1, 0.1, 0.12, 0.27], "900 K": [0.11, 0.11, 0.13, 0.26]}, "conductivity_mass_in_electron_masses": {"300 K": [0.34, 0.34, 0.39, 0.72], "600 K": [0.49, 0.5, 0.52, 0.73], "900 K": [0.62, 0.62, 0.63, 0.76]}, "seebeck_mass_in_electron_masses": {"300 K": [0.92, 0.93, 1.0, 1.2], "600 K": [1.1, 1.1, 1.1, 1.2], "900 K": [1.2, 1.2, 1.2, 1.3]}, "highest_power_factor_over_relaxation_time_1e10_W_per_m_K2_s": {"300 K": 6.4, "600 K": 17, "900 K": 27}, "doping_at_that_power_factor_per_cm3": {"300 K": 4e+20, "600 K": 1e+21, "900 K": 1e+21}, "seebeck_coefficient_at_that_power_factor_microvolt_per_K": {"300 K": -54, "600 K": -66, "900 K": -82}, "overlap_of_these_bands_eV": 0.15}, "ground_state": {"method": "r²SCAN", "program": "our DFT code", "energy_above_hull_meV_per_atom": 0, "magnetic_order_without_4f_moments": "none"}, "notes_on_the_results": {"notes": ["The undoped crystal's own electrons and holes change the coefficient by 10 μV/K or more up to 10²⁰ per cm³ at 300 K, up to 10²⁰ at 600 K and up to 10²¹ at 900 K, and the second set's often at heavier doping and lower temperature too. Those values hang on the overlap, and on giving electrons and holes the same relaxation time. r²SCAN can close a real gap. In our DFT code and without spin–orbit coupling, HSE06 gives these bands no gap.", "The bands have an overlap of 0.15 eV, against an overlap of 0.19 eV without spin–orbit coupling. A narrow gap or an overlap can change much with the method, and these results with it. The 4f electrons of Ho are held in the core. That leaves out their moments, which would scatter the carriers, and their levels, which may lie in the gap and trap them.", "Within 0.3 eV of their bottom, the conduction bands have minima at a point near k = (0.23, 0, 0) (6 valleys) and at Γ (one valley, 0.18 eV higher). Here k is in the reciprocal axes of the conventional cell. Valleys with a barrier of under 15 meV between them count as one.", "If the real crystal has a gap, even HSE06 may leave it too narrow or closed, since the structure was relaxed without one, which can move the bonds that set it.", "The undoped values hang on the overlap, and the coefficient above all on the assumption that electrons and holes have the same relaxation time.", "The highest power factor is sought among the dopings of 10¹⁷ to 10²¹ per cm³ that give the coefficient the carriers' own sign, and leave the Fermi level within 0.5 eV of the overlap. At 600 and 900 K it is still rising at one of those limits. At 300, 600 and 900 K its coefficient is under 100 μV/K in size, so the carriers' own conduction of heat would leave a poor thermoelectric.", "The remaining notes are on the crystal's structure and ground state.", "The ground state's bands, in r²SCAN, touch or overlap only slightly, and that functional can close a real gap."]}, "run_times": {"this_property": ["VASP, r²SCAN single point, 2 runs (5 atoms): 21 s (54 k-points, light settings) and 60 s (500 k-points) on 4 vCPUs (AMD EPYC).", "VASP, r²SCAN single point with band energies (5 atoms, 500 k-points, bands at 241 k-points): 4.2 min on 4 vCPUs (AMD EPYC).", "VASP, r²SCAN+SOC single point with band energies, 4 runs (5 atoms, 500 k-points): from 2.8 min (bands at 19 k-points) to 3.5 min (bands at 55 k-points) on 16 vCPUs (AMD EPYC), summing to 13 min.", "BoltzTraP2, band interpolation and Boltzmann transport (5 atoms, 8 bands, 130 irreducible k-points): 14 s on 4 vCPUs (AMD EPYC).", "BoltzTraP2, band interpolation and search for valleys (5 atoms, 8 bands, 130 irreducible k-points): 15 s on 4 vCPUs (AMD EPYC).", "Together these used 3.9 vCPU-hours."]}}